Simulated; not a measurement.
{"formula": "C5H5BrN2", "space_group": "P2_1/c", "property": "refractive index and optical absorption", "method": {"name": "r²SCAN+rVV10 by independent particles, moved to HSE06's gap, without excitons, local fields, phonons or spin–orbit coupling", "program": "dft", "known_error": "In our tests on three crystals of molecules or rare-gas atoms the refractive index was 6 to 9% too high, partly because their relaxed cells are denser than the measured ones."}, "notes": ["Local fields, which are strong in a molecule or a molecular ion, would lower the index most along its bonds, and can halve the birefringence.", "The onsets rest on HSE06's gap, which is too narrow in such crystals, and leave out excitons, which lower a real edge and so take back much of that error, or reverse it. In our two tests, that gap lay 0.3 and 0.4 eV above the measured edge of absorption.", "Coordinates of k are in the reciprocal axes of the conventional cell.", "The remaining notes are on the crystal's structure and ground state.", "In a crystal of molecules, the gap in r²SCAN+rVV10 was typically 35 to 45% narrower than by G₀W₀ in our tests."], "caution": "The crystal's structure or ground state is in some doubt; see the notes after the results.", "values": {"refractive_index_at_long_wavelengths": 1.84, "electronic_permittivity": 3.4, "refractive_index_at_589_nm": 1.9, "refractive_index_at_589_nm_by_polarisation": {"along b": 1.69, "at 8° from a": 1.95, "nearly perpendicular to the ab plane": 2.05}, "birefringence_at_long_wavelengths": 0.313, "birefringence_at_589_nm": 0.357, "abbe_number": 20, "onset_of_direct_absorption_at_1_per_μm_eV": 4.16, "onset_above_band_gap_eV": 0.03, "onset_of_direct_absorption_at_10_per_μm_eV": 4.2, "direct_absorption_at_589_nm_per_μm": 0, "efficiency_of_an_ideal_solar_cell_0.5_μm_thick_by_direct_absorption_percent": 0.0}, "structure": {"cell": {"a": 12.07, "b": 3.884, "c": 12.743, "beta": 109.43}, "sites": [["C", "4e", 0.1392, 0.1868, 0.3363], ["C", "4e", 0.1813, 0.5746, 0.0086], ["C", "4e", 0.2514, 0.1366, 0.3328], ["C", "4e", 0.297, 0.6371, 0.0095], ["C", "4e", 0.3317, 0.5357, 0.9219], ["H", "4e", 0.0566, 0.6405, 0.0842], ["H", "4e", 0.0733, 0.1828, 0.7682], ["H", "4e", 0.1943, 0.6856, 0.6544], ["H", "4e", 0.2766, 0.235, 0.2645], ["H", "4e", 0.4201, 0.5873, 0.9226], ["N", "4e", 0.1042, 0.0832, 0.4201], ["N", "4e", 0.1444, 0.6578, 0.0942], ["Br", "4e", 0.4071, 0.6493, 0.6359]], "relaxed_in": "r²SCAN+rVV10", "starting_structure": "a measured one from the Crystallography Open Database"}, "ground_state": {"method": "r²SCAN+rVV10", "program": "dft", "energy_above_hull_meV_per_atom": 279, "magnetic_order": "none"}, "notes_on_the_results": {"notes": ["Every transition is moved up by 0.82 eV, which makes the least direct gap 4.16 eV, as in HSE06. The band gap in HSE06 is 4.14 eV, and without phonons nothing is absorbed between the two.", "The transition across r²SCAN+rVV10's least direct gap, at a point near k = (0, 0.46, 0), is weak: its Kane energy 2|p|²/m is 0.06 eV, as a mean over polarisations. Several states lie at each end, and the Kane energy is summed over those at one end. The first transition at that point whose mean Kane energy is 1 eV or more lies 0.18 eV higher. But absorption is strong just above that gap, so the transition across the least direct gap doesn't describe the edge.", "The polarisations' onsets lie close together: their spread, from where one reaches 1 per μm to where all do, is 0.06 eV.", "Up to 11 eV, the mean ε₂, smoothed by 0.1 eV, has 5 peaks, of which the lowest in energy and the most prominent are 3.3 at 4.4 eV, 5.4 at 5.4 eV, 2.8 at 5.9 eV and 4.2 at 6.8 eV.", "The remaining notes are on the crystal's structure and ground state.", "Learned potentials relaxed some other structures of this formula and put them higher, and DFT didn't calculate them, so one may still be lower."]}, "run_times": {"this_property": ["HSE06 single point with band energies (52 atoms, 15 k-points, bands at 9 k-points): 31 s on 16 vCPUs (AMD EPYC).", "r²SCAN+rVV10 single point with independent-particle optics (52 atoms, 36 k-points, 216 bands, k·p interpolation between the k-points): 26 s on 16 vCPUs (AMD EPYC).", "r²SCAN+rVV10 single point with independent-particle optics (52 atoms, 36 k-points, 1 k-point for the optics, 75 empty bands): 22 s on 16 vCPUs (AMD EPYC).", "Together these used 21 vCPU-minutes."]}}